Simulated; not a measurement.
{"formula": "Sr2MnWO6", "space_group": "P2_1/c", "property": "lattice thermal conductivity", "of": {"temperature_K": 600}, "method": {"name": "the phonons' Boltzmann equation with three-phonon, four-phonon and isotope scattering but none by spins, and wave-like tunnelling between branches, on forces from r²SCAN+U", "program": "The DFT code, phono3py 4.13 and FourPhonon 1.3, with our own scripts for the force constants", "known_error": "In our test of r²SCAN near 300 K on 7 crystals with such strongly damped phonons, it was typically a factor of 1.4 from the measured value, and mostly too low. None of those was a metal or a magnet, or held hydrogen."}, "notes": ["The conductivity is a mean over directions, for the perfect lattice as it is at 0 K, whether or not that survives to this temperature.", "The force constants were fitted to the forces in 36 randomly displaced supercells, with Born charges found by perturbation theory with PBEsol+U, on the crystal as relaxed in that, with a U of 3.9 eV on Mn and 6.2 eV on W.", "The forces are those of the antiferromagnetic state that was calculated, at 0 K. Heat that the spins carry is left out, and so is their scattering of phonons. That scattering would lower the lattice's part, above all where the spins are disordered. In our test at 300 K, MnF₂, MnO and MnTe, and NiO and Fe₂O₃ with a U, came out at 0.7 to 1.4 times their measured conductivities, but Cr₂O₃ at 3.4 times.", "The strongest bonds set the cubic forces' share, which says little of a loosely held atom.", "The carriers' medians are weighted by the heat that each mode carries, and that of the free path needn't be the product of the other two. These medians follow whichever modes still carry the heat, so more scattering can raise them.", "Branches are counted from the lowest at each wavevector.", "The phonons' mesh has 405 wavevectors, and a listed mode's share of the heat is that of all its equivalent wavevectors together. The modes nearest Γ also stand for the longer waves that the mesh misses, so their shares, and those of the lowest frequencies, depend on the mesh. The four-phonon rates are sampled at random, so the lifetime and share of a mode that is scattered mostly that way can be far off.", "Tunnelling between branches is in the conductivity, and is left out of the shares of the heat and of the medians.", "The grains' walls are taken to scatter every phonon. The values by axis within one grain have the bulk crystal's tunnelling.", "The heat capacity and the diffusivity too are the vibrations' alone.", "Wavevectors q are in the reciprocal axes of the conventional cell.", "The values leave out spin–orbit coupling.", "The remaining notes are on the crystal's structure and ground state.", "In our tests on oxides of divalent Mn or Ni, the gap in r²SCAN with a U was mostly too narrow, by up to 1.8 eV.", "r²SCAN+U can choose the wrong magnetic order, or give one to a crystal that really has none."], "caution": "Some of these results are doubtful; see the notes after them.", "structure": {"cell": {"a": 5.679, "b": 5.694, "c": 9.819, "beta": 125.24}, "sites": [["Sr", "4e", 0.2543, 0.028, 0.7495], ["Mn", "2a", 0, 0, 0], ["W", "2d", 0.5, 0, 0.5], ["O", "4e", 0.2006, 0.0135, 0.2648], ["O", "4e", 0.2665, 0.7041, 0.0325], ["O", "4e", 0.3332, 0.2323, 0.0347]], "relaxed_in": "r²SCAN+U (U = 1.7 eV on Mn and 3 eV on W)", "starting_structure": "a measured one from the Crystallography Open Database"}, "values": {"conductivity_W_per_m_K": 1.7, "conductivity_by_axis_W_per_m_K": {"a": 1.7, "b": 1.6, "c": 1.8}, "isotopically_pure_conductivity_W_per_m_K": 1.7, "conductivity_in_100_nm_grains_W_per_m_K": 1.5, "conductivity_by_axis_within_one_100_nm_grain_W_per_m_K": {"a": 1.5, "b": 1.4, "c": 1.6}, "frequency_below_which_heat_is_carried_in_100_nm_grains_cm-1": {"50%": 61, "90%": 355}, "percent_of_heat_by_the_lowest_three_branches_in_100_nm_grains": 62, "lattice_thermal_diffusivity_mm2_per_s": 0.58, "isochoric_heat_capacity_MJ_per_m3_K": 3.0, "heat_carriers": {"median_free_path_nm": 9.7, "median_speed_km_per_s": 2.8, "median_lifetime_ps": 3.7, "percent_of_heat_capacity_that_carries_half_the_heat": 0.44}, "frequency_below_which_heat_is_carried_cm-1": {"50%": 56, "90%": 336}, "percent_of_heat_by_frequency_cm-1": {"0 to 50": 45, "50 to 100": 30, "100 to 150": 7, "150 to 200": 3, "200 to 250": 2, "250 to 300": 1, "300 to 350": 3, "350 to 400": 2, "400 to 450": 2, "over 450": 5}, "percent_of_heat_by_branch": {"1": 19, "2": 24, "3": 26, "4": 2, "5": 3, "6": 1, "7 to 60": 25}, "modes_that_carry_the_most_heat": [{"branch": 3, "at": "q = (1/9, 0, −1/5)", "equivalent_wavevectors": 2, "frequency_cm-1": 45, "speed_km_per_s": 5.9, "lifetime_ps": 11, "percent_of_heat": 4.9}, {"branch": 3, "at": "q = (1/9, 0, 0)", "equivalent_wavevectors": 2, "frequency_cm-1": 47, "speed_km_per_s": 5.6, "lifetime_ps": 8.9, "percent_of_heat": 3.9}, {"branch": 3, "at": "q = (0, 1/9, 0)", "equivalent_wavevectors": 2, "frequency_cm-1": 36, "speed_km_per_s": 5.3, "lifetime_ps": 11, "percent_of_heat": 3.4}, {"branch": 3, "at": "q = (0, 1/9, 1/5)", "equivalent_wavevectors": 4, "frequency_cm-1": 61, "speed_km_per_s": 5.3, "lifetime_ps": 5.2, "percent_of_heat": 3.3}, {"branch": 2, "at": "q = (0, 1/9, 0)", "equivalent_wavevectors": 2, "frequency_cm-1": 22, "speed_km_per_s": 3.4, "lifetime_ps": 21, "percent_of_heat": 2.8}, {"branch": 3, "at": "q = (1/9, 1/9, −1/5)", "equivalent_wavevectors": 4, "frequency_cm-1": 56, "speed_km_per_s": 5.4, "lifetime_ps": 4.4, "percent_of_heat": 2.8}, {"branch": 3, "at": "q = (1/9, 1/9, 0)", "equivalent_wavevectors": 4, "frequency_cm-1": 58, "speed_km_per_s": 5.2, "lifetime_ps": 4.0, "percent_of_heat": 2.4}, {"branch": 3, "at": "q = (0, 0, 1/5)", "equivalent_wavevectors": 2, "frequency_cm-1": 47, "speed_km_per_s": 5.5, "lifetime_ps": 5.6, "percent_of_heat": 2.4}], "heat_capacity_weighted_anharmonic_linewidth_percent_of_frequency": 7.6, "cubic_forces_at_classical_thermal_displacements_percent_of_harmonic": 23, "four_phonon_percent_of_heat_carrying_phonons_scattering": 17, "tunnelling_percent_of_conductivity": 36}, "ground_state": {"method": "r²SCAN+U", "program": "dft", "energy_above_hull_meV_per_atom": 0, "magnetic_order": "antiferromagnetic"}, "notes_on_the_results": {"notes": ["The conductivity would be 14% higher without four-phonon scattering, and unchanged in the relaxation-time approximation.", "Our own correction for the longest sound waves, which phono3py's mesh samples poorly, gives 11% of the conductivity.", "Tunnelling isn't calculated again for the mean values without four-phonon scattering, with one isotope of each element and in grains, but is held at 0.63 W/(m K).", "By the fitted force constants, the lowest optical mode at Γ is 82 cm⁻¹, with 46% of its kinetic energy on Sr, 40% on W and 12% on O; and the lowest mode of the waves that double the cell, at q = (0, 0, 1/2), is 61 cm⁻¹, moving the atoms mostly along b, with 45% of its kinetic energy on Sr, 33% on W and 14% on O.", "At 600 K its phonons are strongly damped. Heat then also shifts their frequencies, which is left out, and can change the value by a third or more.", "A separate calculation of its harmonic spectrum, by frozen waves, found no imaginary mode at its own wavevectors.", "The remaining notes are on the crystal's structure and ground state.", "In rougher runs, whose k-points may differ, another magnetic order has nearly the lowest one's energy, and a gap in r²SCAN+U that is about 0.4 eV narrower."]}, "run_times": {"this_property": ["Drawing of randomly displaced supercells: 4 s on 4 vCPUs (AMD EPYC).", "r²SCAN+U single point, 40 runs (spin-polarised): from 45 s (120 atoms, 4 k-points) to 2.4 min (200 atoms, 4 k-points) on 16 vCPUs (AMD EPYC), summing to 51 min.", "PBEsol+U single point (40 atoms, 16 k-points, spin-polarised): 40 s on 4 vCPUs (AMD EPYC).", "PBEsol+U single point (40 atoms, 80 k-points, spin-polarised): 32 s on 16 vCPUs (AMD EPYC).", "PBEsol+U relaxation (40 atoms, 16 k-points, spin-polarised, 5 steps): 15 s on 16 vCPUs (AMD EPYC).", "PBEsol+U single point with band energies, 2 runs (40 atoms, 80 k-points, spin-polarised): 44 s (bands at 20 k-points) and 78 s (bands at 72 k-points) on 16 vCPUs (AMD EPYC).", "PBEsol+U DFPT permittivity and Born charges with their ground state (40 atoms, 32 k-points, 128-point k-mesh for the field's response in a reduced basis, spin-polarised): 8.7 min on 32 vCPUs (AMD EPYC).", "phono3py and FourPhonon, phonon Boltzmann transport with three-phonon scattering and randomly sampled four-phonon processes, after a fit of force constants to given forces (20 atoms, 405 three-phonon q-points): 7.9 min on 16 vCPUs (AMD EPYC).", "Together these used 21 vCPU-hours."]}}